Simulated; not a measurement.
{"formula": "CaYCuTe3", "space_group": "Cmcm", "property": "spin–orbit splittings at the band edges", "method": {"name": "r²SCAN with spin–orbit coupling", "program": "dft", "known_error": "In our tests on 11 semiconductors with no atom heavier than tellurium, r²SCAN's split-off energies were typically 5% under the measured ones (in Carrier and Wei, arXiv:cond-mat/0403409), while its gaps are usually too narrow, and its spin splittings have had only one test against measurement (Sakano et al., arXiv:1205.3005)."}, "notes": ["The bands, and so the gap, were made self-consistent with spin–orbit coupling, with no atom moved.", "The crystal has an inversion, which with time reversal keeps every level twofold, so no band's spins are split.", "Coordinates of k are in the reciprocal axes of the conventional cell.", "The remaining notes are on the crystal's structure and ground state.", "r²SCAN+rVV10 puts Cu's and Ag's filled d levels too high, so such a compound's gap is typically 0.6 to 1.1 eV too narrow, and can close.", "With spin–orbit coupling a gap in r²SCAN+rVV10 is usually too narrow, so it needn't be nearer the real one than the gap without."], "values": {"r²SCAN_gap_without_the_coupling_eV": 0.78, "r²SCAN_gap_with_the_coupling_eV": 0.6, "valence_top_at": "Γ", "conduction_bottom_at": "zone-boundary point k = (0, 1, 0)", "valence_spin_splitting_meV": 0, "valence_spin_splitting_coefficient_α_eV_Å": 0, "conduction_spin_splitting_meV": 0, "conduction_spin_splitting_coefficient_α_eV_Å": 0}, "structure": {"cell": {"a": 4.232, "b": 14.117, "c": 11.276}, "sites": [["Ca", "4c", 0, 0.2402, 0.25], ["Y", "4a", 0, 0, 0], ["Cu", "4c", 0, 0.5264, 0.25], ["Te", "4c", 0, 0.9127, 0.25], ["Te", "8f", 0, 0.3555, 0.5709]], "relaxed_in": "r²SCAN+rVV10", "starting_structure": "a calculated one from the Alexandria database"}, "ground_state": {"method": "r²SCAN+rVV10", "program": "dft", "energy_above_hull_meV_per_atom": 16, "magnetic_order": "none"}, "notes_on_the_results": {"notes": ["Without the coupling, the valence edge at Γ has three levels within 264 meV. With it, the second pair of levels there lies 139 meV lower than the first, and the third 692 meV lower. The closest fit to one threefold level has a split-off energy of 589 meV. That doesn't count as a value, since without the coupling another level lies 661 meV lower, and the coupling here may be strong enough to mingle the two.", "Without the coupling, the conduction edge isn't a threefold level that lies clear of the other bands, so it gets no split-off energy."]}, "run_times": {"this_property": ["r²SCAN single point, 2 runs (12 atoms): 12 s (24 k-points) and 28 s (108 k-points) on 4 vCPUs.", "r²SCAN single point with band energies (12 atoms, 80 k-points, bands at 100 k-points): 14 s on 16 vCPUs (AMD EPYC).", "r²SCAN single point with band energies (12 atoms, 80 k-points, bands at 15 k-points): 17 s on 4 vCPUs (AMD EPYC).", "r²SCAN+SOC single point with band energies (12 atoms, 81 k-points, with a search for the band edges over many further k-points): 20 s on 16 vCPUs (AMD EPYC).", "Together these used 13 vCPU-minutes."]}}